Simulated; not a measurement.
{"formula": "TbB2", "space_group": "P6/mmm", "property": "relaxed structure and ground state", "method": {"name": "SCAN", "program": "VASP 6.6.1", "in_general": "The crystal is relaxed with density functional theory in VASP, a plane-wave PAW code, using SCAN, a meta-GGA functional, with spin. DFT starts from a learned potential's guess (PET-MAD or PET-OMat) where that lies near the starting structure, and from the starting structure too where the guess goes far. A few collinear magnetic orders are tried wherever a moment survives, and the relaxation keeps the starting symmetry unless such an order lowers it. All this is at 0 K, for perfectly ordered crystals, without zero-point energy, spin–orbit coupling, a Hubbard U or long-range dispersion forces. VASP gives the energies, forces and stresses, and our own optimiser moves the atoms and the cell, with the stress corrected for the finite cutoff.", "caveats": ["Holding 4f in the core can leave false steps in formation energy against La and Lu, which keep it in the valence. We haven't measured them in SCAN. A frozen 4f shell overstates the lanthanides' contraction. In our r²SCAN tests against measured cells, insulators' volumes were typically 2% too large with Pr or Nd and 1 to 2% too small with Dy to Tm, against 0.5% too large with Y, La or Lu.", "Our PAW files hold the 4f electrons of Tb in the core, as those of a trivalent ion, so its 4f moments and levels are left out unless a method treats that shell by name."]}, "notes": ["Tb is calculated as trivalent, with its 4f electrons held in the core, so their moment and levels are left out.", "Holding 4f in the core can leave false steps in formation energy against La and Lu, which keep it in the valence. We haven't measured them in SCAN. A frozen 4f shell overstates the lanthanides' contraction. In our r²SCAN tests against measured cells, insulators' volumes were typically 2% too large with Pr or Nd and 1 to 2% too small with Dy to Tm, against 0.5% too large with Y, La or Lu."], "values": {"volume_Å3_per_atom": 12.11, "density_g_per_cm3": 8.25, "formation_energy_eV_per_atom": -0.58, "band_gap_eV": 0.0, "magnetic_order_without_4f_moments": "none"}, "structure": {"cell": {"a": 3.284, "c": 3.888}, "sites": [["Tb", "1a", 0, 0, 0], ["B", "2d", "1/3", "2/3", 0.5]], "relaxed_in": "SCAN", "starting_structure": "a measured one from the Crystallography Open Database", "before_relaxation": {"space_group": "P6/mmm", "cell": {"a": 3.296, "c": 3.889}, "sites": [["Tb", "1a", 0, 0, 0], ["B", "2d", "1/3", "2/3", 0.5]]}}, "measured": ["Measured at an unlisted temperature: a = 3.296 Å and c = 3.889 Å (High Temperatures-High Pressures 22, 453, 1990; COD 1510844). The relaxed volume is 0.8% smaller."], "notes_on_the_results": {"notes": ["Relaxed TbB₂: space group P6/mmm, 3 atoms in the primitive cell, 12.11 Å³ per atom, 8.25 g/cm³", "Neighbours: Tb has 12 B at 2.72 Å and 6 Tb at 3.28 Å. B has 3 B at 1.90 Å and 6 Tb at 2.72 Å.", "Formation energy: −0.580 eV per atom, from hcp Tb (space group P6_3/mmc, with weak ferromagnetic 5d moments in SCAN) and α-rhombohedral B (space group R-3m).", "Magnetism: no moments. No lower state came from starting with parallel spins. Tb's 4f moment is left out, since its 4f electrons are held in the core.", "Band gap (SCAN): none, so it is a metal. The density of states at the Fermi level, averaged over about 0.1 eV, is 0.32 per eV per atom."]}, "run_times": {"this_calculation": ["VASP, SCAN single point, 3 runs (3 atoms, light settings): from 18 s (800 k-points) to 33 s (800 k-points, spin-polarised) on 4 vCPUs (AMD EPYC), summing to 73 s.", "The learned potential PET-OMat, finite-difference Hessian to precondition DFT's relaxation, 2 runs (3 atoms): 8 to 12 s each on 4 vCPUs (AMD EPYC).", "VASP, SCAN relaxation, 2 runs (3 atoms, 3 steps): 47 s (648 k-points) and 1.8 min (3,584 k-points) on 4 vCPUs (AMD EPYC).", "VASP, SCAN single point with band energies (3 atoms, 1,440 k-points, bands at 248 k-points): 50 s on 4 vCPUs (AMD EPYC).", "Together these used 20 vCPU-minutes."]}}